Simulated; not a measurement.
{"formula": "TeCl4", "space_group": "C2/c", "property": "relaxed structure and ground state", "method": {"name": "PBE+D3", "program": "dft", "in_general": "The crystal is relaxed with density functional theory in a plane-wave PAW code, using PBE+D3, with spin. That is PBE, a GGA functional, with the D3(BJ) correction for dispersion forces. DFT starts from a learned potential's guess (PET-MAD or PET-OMat) where that lies near the starting structure, and from the starting structure too where the guess goes far. A few collinear magnetic orders are tried wherever a moment survives, and the relaxation keeps the starting symmetry unless such an order lowers it. All this is at 0 K, for perfectly ordered crystals, without zero-point energy, spin–orbit coupling or a Hubbard U."}, "values": {"volume_Å3_per_atom": 30.16, "density_g_per_cm3": 2.97, "formation_energy_eV_per_atom": -0.74, "band_gap_eV": 2.97, "least_direct_gap_eV": 3.03, "magnetic_order": "none"}, "structure": {"cell": {"a": 16.943, "b": 10.543, "c": 15.126, "beta": 116.75}, "sites": [["Te", "8f", 0.0013, 0.2321, 0.3923], ["Te", "8f", 0.1425, 0.4777, 0.8204], ["Cl", "8f", 0.0006, 0.4929, 0.878], ["Cl", "8f", 0.0001, 0.0086, 0.3764], ["Cl", "8f", 0.1126, 0.2429, 0.0587], ["Cl", "8f", 0.1184, 0.2408, 0.5543], ["Cl", "8f", 0.1308, 0.2478, 0.3154], ["Cl", "8f", 0.1316, 0.2531, 0.8121], ["Cl", "8f", 0.2454, 0.4923, 0.7549], ["Cl", "8f", 0.247, 0.4845, 0.9896]], "relaxed_in": "PBE+D3", "starting_structure": "a measured one from the Crystallography Open Database", "before_relaxation": {"space_group": "C2/c", "cell": {"a": 17.076, "b": 10.404, "c": 15.252, "beta": 116.82}, "sites": [["Te", "8f", 0.0026, 0.233, 0.3911], ["Te", "8f", 0.1421, 0.4726, 0.819], ["Cl", "8f", 0.0004, 0.4872, 0.8784], ["Cl", "8f", 0.0009, 0.0115, 0.3774], ["Cl", "8f", 0.1064, 0.2408, 0.0585], ["Cl", "8f", 0.1166, 0.2384, 0.5472], ["Cl", "8f", 0.1334, 0.2482, 0.3156], ["Cl", "8f", 0.1339, 0.2503, 0.8107], ["Cl", "8f", 0.2426, 0.4855, 0.7566], ["Cl", "8f", 0.2451, 0.4745, 0.9826]]}}, "measured": ["Measured at an unlisted temperature: a = 17.076 Å, b = 10.404 Å, c = 15.252 Å and β = 116.82° (Buss and Krebs, Inorganic Chemistry 10, 2795, 1971; COD 4344202). The relaxed volume is 0.2% smaller. In the measured cell, the relaxed fractional coordinates put every atom within 0.15 Å of its measured place."], "notes_on_the_results": {"notes": ["Relaxed TeCl₄: space group C2/c, 40 atoms in the primitive cell, 30.16 Å³ per atom, 2.97 g/cm³", "Neighbours: Te1 and Te2 have 6 Cl (3 at 2.36 to 2.37 and 3 at 2.89 to 2.93 Å) [TeCl₃ trigonal pyramid]. Cl1 and Cl5 have 3 Te at 2.89 to 2.93 Å. Cl2, Cl3, Cl4, Cl6, Cl7 and Cl8 have 1 Te at 2.36 to 2.37 Å.", "The strongest bonds, judged by their lengths, form separate Te₄Cl₁₆ groups, and the shortest contact between those is Cl–Cl at 3.65 Å.", "Formation energy: −0.740 eV per atom, from trigonal Te (space group P3_121) and Cl₂ molecules.", "Magnetism: no moments survive from a start with parallel spins.", "Band gap (PBE+D3): 2.97 eV, indirect, from a point near k = (0.76, 0.06, −0.54) to the zone-boundary point k = (0.5, 0.5, 0). The least direct gap is 3.03 eV, at a point near k = (0.58, 0.44, 0.04). Here k is in the reciprocal axes of the conventional cell."]}, "run_times": {"this_calculation": ["The learned potential PET-MAD, first guess at the structure, which DFT may not use (40 atoms): 17 s on 4 vCPUs (AMD EPYC).", "PBE+D3 single point (40 atoms, 15 k-points, spin-polarised): 12 s on 16 vCPUs (AMD EPYC).", "PBE+D3 relaxation, 2 runs (40 atoms): 13 s (45 k-points, 2 steps) and 19 s (15 k-points, 7 steps) on 16 vCPUs (AMD EPYC).", "PBE+D3 single point with band energies, 3 runs (40 atoms, 15 k-points): from 17 s (bands at 29 k-points) to 24 s (bands at 45 k-points) on 16 vCPUs (AMD EPYC), summing to 63 s.", "s-dftd3, D3 dispersion energies at several volumes (40 atoms): 2 s on 4 vCPUs (AMD EPYC).", "Together these used 30 vCPU-minutes."]}}